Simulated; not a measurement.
{"formula": "SrIrV2O8", "space_group": "P-3m1", "property": "relaxed structure and formation energy", "method": {"name": "r²SCAN", "program": "Our DFT code, and our DFT code for spin–orbit coupling, in r²SCAN's locally collinear form", "known_error": "On oxides and halides in our tests, it missed measured formation enthalpies by 0.07 eV per atom and volumes by 1% on average. Its competing phases and elements may have used any of our builds. Put on one zero, their energies agreed within 0.13 meV per atom in nine of ten, but about one magnetic run in fifty ended in another state."}, "notes": ["A learned potential took the relaxation's first steps, and DFT finished it. No distortion of lower symmetry was looked for, except any that an order of spins or orbitals brings, so the crystal may be unstable against one.", "The hull is built from a list of measured and predicted phases of these elements, in the same method. Most of those were relaxed by a learned potential and then loosely by DFT, which in a few left the potential's cell as it was.", "In our tests the cohesive energies of 22 transition metals missed by 0.4 eV per atom on average, and a compound carries its elements' errors in proportion.", "A label such as O1 counts that element's sites, in the structure's order.", "The formation energy is relative to fcc Sr (ferromagnetic in r²SCAN, unlike the real metal; the moments lower that metal by about 8 meV per Sr atom), fcc Ir, bcc V and O₂ molecules.", "Our list of phases has no other structure of this formula, so none was compared.", "Without a U, r²SCAN can turn an insulating oxide or halide with moments into a metal.", "The magnetic orders were compared without spin–orbit coupling, which is strong on Ir, and can change which is lowest.", "r²SCAN can give a metal moments that are too large, or that the real one lacks, and can choose the wrong order."], "caution": "Some of these results are doubtful; see the notes after them.", "structure": {"cell": {"a": 5.507, "c": 6.731}, "sites": [["Sr", "1a", 0, 0, 0], ["Ir", "1b", 0, 0, 0.5], ["V", "2d", "1/3", "2/3", 0.2427], ["O", "2d", "1/3", "2/3", 0.9987], ["O", "6i", 0.1602, 0.8398, 0.3194]], "relaxed_in": "r²SCAN", "before_relaxation": {"source": "a calculated one from the Alexandria database", "space_group": "P-3m1", "cell": {"a": 5.602, "c": 6.81}, "sites": [["Sr", "1a", 0, 0, 0], ["Ir", "1b", 0, 0, 0.5], ["V", "2d", "1/3", "2/3", 0.2449], ["O", "2d", "1/3", "2/3", 0.999], ["O", "6i", 0.159, 0.841, 0.3193]]}}, "values": {"formation_energy_eV_per_atom": -2.272, "energy_above_hull_meV_per_atom": 81, "cohesive_energy_eV_per_atom": 5.69, "band_gap_eV": 0.0, "states_at_fermi_level_per_eV_per_atom": null, "unenhanced_sommerfeld_coefficient_mJ_per_K2_per_mol_of_atoms": null, "density_g_per_cm3": 4.79, "volume_Å3_per_atom": 14.73, "magnetic_order": "antiferromagnetic", "kind_of_order_is_decided_in_this_method": false, "net_moment_μB_per_formula_unit": 0.0, "formation_energy_with_spin_orbit_eV_per_atom": -2.29, "band_gap_with_spin_orbit_eV": 0.0, "states_at_fermi_level_with_spin_orbit_per_eV_per_atom": null, "dimensions_of_bonding": 3, "is_polar": false, "nearest_neighbours_Å": {"V–O": 1.64, "Ir–O": 1.95, "Sr–O": 2.64}, "neighbours": {"Sr": "12 O (6 at 2.64 and 6 at 3.18 Å)", "Ir": "6 O at 1.95 Å [IrO₆ octahedron, angles 85 to 95°]", "V": "4 O (1 at 1.64 and 3 at 1.73 Å) [VO₄ tetrahedron]", "O1": "1 V at 1.64 Å and 3 Sr at 3.18 Å", "O2": "1 V at 1.73 Å, 1 Ir at 1.95 Å (V–O–Ir 159°) and 1 Sr at 2.64 Å"}, "shortest_distances_of_other_pairs_Å": {"Sr–Ir": 3.37, "Sr–V": 3.57, "Ir–V": 3.62}, "lowest_mixture_of_other_formulas": [{"formula": "SrV2O6", "space_group": "Pnma", "share_of_atoms": 0.75, "formation_energy_eV_per_atom": -2.821, "structure_is_from": "the Materials Project"}, {"formula": "IrO2", "space_group": "P4_2/mnm", "share_of_atoms": 0.25, "formation_energy_eV_per_atom": -0.949, "structure_is_from": "the Materials Project"}], "energy_above_that_mixture_meV_per_atom": 81}, "notes_on_the_results": {"notes": ["The values with spin–orbit coupling rest on a further run, with no atom moved and the spins started along c. All the others leave it out. In our tests on six compounds, our DFT code and VASP differed by 0.01 eV per atom on average in the coupling's effect on the formation energy. The states vary steeply with energy near the Fermi level, so their average can be far from the density at that level itself.", "Through its 12 O, Sr shares faces with 2 Ir, and edges with 6 Sr and 6 V. Through its 6 O, Ir shares faces with 2 Sr, and corners with 6 V. Through its 4 O, V shares edges with 3 Sr, and corners with 3 Ir.", "The magnetic order is undecided, since the lowest states are too close to rank with confidence.", "The starting structure's symmetry leaves electrons in a partly filled degenerate level, so strains that split it were tried too, and led to this state.", "A distortion to a lower symmetry strains the crystal by up to 0.2% and shifts atoms by up to 0.02 Å, which is averaged out in the structure that is given.", "Its Fermi level lies about 0.4 eV below a gap of about 1.6 eV, with 2 holes between them for every 24 atoms.", "With spin–orbit coupling any gap is at most 0.04 eV.", "Spin–orbit coupling takes its largest spin moment from 0.43 to 0.12 μB.", "The run with the coupling was started afresh, and also from larger moments. The starts ended within 0.1 meV per atom of each other, and the first is given. The spins' common axis was held where it started, and another may be lower in energy.", "With spin–orbit coupling, Ir's spin density can point many ways within each atom, and r²SCAN has no unique form for that. The run with it takes the locally collinear form, which follows the spin's direction at each point. The gap and Ir's spin can depend strongly on that choice, and on the code. The projected form, which is our DFT code's default and takes only the spin along one axis, tends to give narrower gaps, and the multicollinear form wider ones. None is known to be the most accurate. We haven't tested this form's energies or densities of states against another code.", "No value is given for the states at the Fermi level or the Sommerfeld coefficient, since the states vary too steeply with energy there for an average to describe them."]}, "run_times": {"relaxation_and_ground_state": ["The learned potential PET-OMat, first guess at the structure, which DFT may not use (12 atoms): 8 s on 4 vCPUs (Intel Xeon).", "Our DFT code, r²SCAN single point, 7 runs (12 atoms): from 9 s (144 k-points, light settings) to 21 s (144 k-points, spin-polarised, light settings) on 4 vCPUs (AMD EPYC), summing to 88 s.", "Our DFT code, r²SCAN single point, 23 runs (spin-polarised): from 6 s (12 atoms, 135 k-points, light settings) to 68 s (48 atoms, 72 k-points, light settings) on 16 vCPUs (AMD EPYC), summing to 5.5 min.", "Our DFT code, r²SCAN relaxation, 3 runs (12 atoms, spin-polarised): from 17 s (288 k-points, 6 steps) to 94 s (240 k-points, 21 steps) on 16 vCPUs (AMD EPYC), summing to 2.3 min.", "Our DFT code, r²SCAN single point (24 atoms, 72 k-points, spin-polarised, light settings): 26 s on 16 vCPUs (AMD EPYC).", "Our DFT code, r²SCAN single point with band energies (24 atoms, 243 k-points, bands at 164 k-points, spin-polarised): 68 s on 16 vCPUs (AMD EPYC).", "Our DFT code, r²SCAN single point (24 atoms, 81 k-points, with the density of states on a finer mesh, spin-polarised): 1.8 min on 16 vCPUs (Intel Xeon).", "Our DFT code, r²SCAN+SOC single point, 2 runs (24 atoms, 81 k-points, with the density of states on a finer mesh): 6.5 to 9.5 min each on 16 vCPUs (Intel Xeon).", "Our DFT code, r²SCAN+SOC single point with band energies (24 atoms, 81 k-points, bands at 12 k-points, with a search for the band edges over many further k-points): 2.2 min on 16 vCPUs (Intel Xeon).", "Together these used 7.9 vCPU-hours."]}}